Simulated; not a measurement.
{"formula": "Ba2PtZrO6", "space_group": "Fm-3m", "property": "electric field gradients and quadrupole couplings", "method": {"name": "r²SCAN", "program": "dft", "known_error": "In our tests on 74 crystals, 83 quadrupole couplings of various elements lay typically 10% from the measured ones, and within 25% four times in five, though small ones can be far off."}, "notes": ["The gradients are for atoms at rest. Vzz is the tensor's principal value of largest size. A coupling is the size of eQVzz/h, for the isotope's tabulated quadrupole moment Q (Stone, IAEA, INDC(NDS)-0833, 2021).", "Spin–orbit coupling is left out, which can move the gradients at and beside Pt. In our tests it moved some heavy elements' by next to nothing, and Bi's in Bi₂Se₃ by over half.", "The remaining notes are on the crystal's structure and ground state.", "In our tests on compounds of Rh, Ir, Pd, Pt or Au with oxygen or a halogen, the gap in r²SCAN was typically 30 to 50% narrower than HSE06's, which may itself be too wide.", "With spin–orbit coupling a gap in r²SCAN is usually too narrow, so it needn't be nearer the real one than the gap without."], "structure": {"cell": {"a": 8.211}, "sites": [["Ba", "8c", 0.25, 0.25, 0.25], ["Pt", "4a", 0, 0, 0], ["Zr", "4b", 0.5, 0.5, 0.5], ["O", "24e", 0.2464, 0, 0]], "relaxed_in": "r²SCAN", "starting_structure": "a calculated one from the Alexandria database"}, "values": {"sites": {"Ba": {"Vzz_1e21_V_per_m2": 0.0}, "Pt": {"Vzz_1e21_V_per_m2": 0.0}, "Zr": {"Vzz_1e21_V_per_m2": 0.0}, "O": {"Vzz_1e21_V_per_m2": 11.3, "asymmetry": 0.0, "Vzz_axis": "along ⟨100⟩ (along its bonds to Pt and Zr)", "isotope": "17O", "quadrupole_coupling_size_MHz": 6.97, "highest_NQR_line_MHz": 2.09}}}, "ground_state": {"method": "r²SCAN", "program": "dft", "energy_above_hull_meV_per_atom": 0, "magnetic_order": "none"}, "notes_on_the_results": {"notes": ["Among the atoms of O, Vzz lies along 3 different directions.", "By Löwdin's projections, O's p orbital along the axis of Vzz holds 1.48 electrons, and the two across it 1.74 each on average. These counts move charge from anions to cations, so they compare only between sites with like neighbours, and to about 0.03 electron. In our tests such counts followed large changes of a gradient, but not always those of about 10%."]}, "run_times": {"this_property": ["r²SCAN single point with electric field gradients (10 atoms, 7×7×7 k-mesh): 5 s on 4 vCPUs (AMD EPYC).", "r²SCAN single point (10 atoms, 7×7×7 k-mesh): 6 s on 4 vCPUs (AMD EPYC).", "Together these used 44 vCPU-seconds."]}}